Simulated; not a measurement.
{"what": "the O 1s, Ti 2p and N 1s XPS lines at a defect", "defect": "interstitial O", "place": "2.6 Å inside the electrode from interface 1", "stack": "orthorhombic Hf₀.₅Zr₀.₅O₂ between TiN(111) electrodes with 5.6 more O per nm²", "series": ["XPS lines: Interstitial O, in a stack of orthorhombic Hf₀.₅Zr₀.₅O₂ between TiN(111) electrodes with 5.6 more O per nm², by its depth", "XPS lines: Interstitial O inside the electrode, for orthorhombic Hf₀.₅Zr₀.₅O₂ between electrodes, by the electrode"], "model": "The clean cell has 374 atoms and an area of 160 Å², with sides of 15.2 and 10.5 Å. It repeats the electrode and the oxide with no vacuum, so it's a shorted capacitor with two interfaces, whose outer planes of metal are 18.1 Å apart. The electrode is 7 atomic planes of rock-salt TiN(111), ending in Ti. It's strained by +1.6% and +1.3% in the plane, to fit the oxide, which has r²SCAN's lattice. The oxide has 9 O atoms beyond its formula for each interface. Its interior is polarised across the layers, from interface 2 towards interface 1, and its planes of Hf and Zr alternate. From interface 1 to 2, its planes of 12 cations have 20, 24, 25, 24, 24, 24 and 21 O atoms before, between and after them. The oxide's first layer at interface 1 is polarised the other way, which makes a head-to-head wall about 5 Å in, with an extra O atom. The learned potential PET-MAD annealed its faces from 2200 K, with springs that kept the electrode whole and the layers from mixing. r²SCAN took the lowest of 3 such stacks, tried 14 local disturbances on it (none of the last round lowered it by over 0.06 eV), and relaxed its atoms and period. It is one model, and a real interface has many structures. The Zr atoms at the head-to-head wall can trap electrons, which then count in the charge state of a defect beside them.", "method": "XPS binding energies by ΔSCF in VASP 6.6.1, with plane waves to 420 eV and PAW potentials, in the meta-GGA r²SCAN, the meta-GGA LAK and the GGA PBEsol, each self-consistent. A binding energy is the total energy with one core electron taken from one atom, less the ground state's, with the atoms held. The valence electrons relax about the hole. The hole is spherical and has no spin, and the other core electrons are frozen, so there are no multiplets, spin–orbit splittings, satellites or widths. The structures were relaxed beforehand in our DFT code's r²SCAN. The runs have the one k-point (¼, ¼, 0), 0.2 eV of Gaussian smearing and no spin. The electron goes to the Fermi level, so the cell stays neutral. The hole's periodic images are removed by this study's own model of a Gaussian charge between grounded plates, with the oxide's calculated optical permittivity. The metal's electrons screen the hole, partly on its own atom, whose gain is counted in the bands within about 1 eV of the Fermi level. Holes are made only in the metal and within about 5.5 Å of it, since in so small a cell a further one and its images can pull the oxide's conduction band down to the Fermi level. The defect has the lowest form that a search found near its site, from starts that were built by rule or proposed by learned potentials. It's named as it was built, and its bonds show what it became. Only a few of the added and near atoms have a hole. Most near ones were picked for a bond to an added atom or for the largest change of their potential in our DFT code, so they aren't typical. The Fermi level sets its charge. Its own images are removed by that model too, with the static permittivity and a charge that is fitted to the far atoms' levels. The PAW files are Hf_sv_GW, N, O, Ti_sv and Zr_sv. Where mixing didn't settle, a run went on by direct minimisation, and any error from FEXCP is that first try's.", "known_errors": "Against measurements, this study's HSE06 values (r²SCAN's at metals) were off on average by 0.32 eV (28.4%) in 55 shifts of atoms at interfaces or defects (with the right sign in 50 of the 51 of 0.3 eV or more), 0.33 eV (12.1%) in 16 shifts between layers (with the right sign in 16 of the 16 of 0.3 eV or more) and 0.42 eV (42% of a typical shift of 1 eV) in 38 lines counted from another element's or from a metal's Fermi level. Our marks are 25% with nine right signs in ten for each of the first two groups, and 0.5 eV for the third. By those, the first misses. Without GeO₂'s values, whose miss led us to change Ge's PAW file, the first group was 0.29 eV (26.6%) off, and the first misses. 49 more measured values have no calculated one. A measured peak's assignment to a bonding is itself often inferred, and some were measured on another shell, as Ga's and Ge's 3d. Of the shifts in the first two groups, O's 12 were 0.50 eV (32.1%) off. As a test of the frozen core, HSE06's shifts between gas molecules were set against all-electron ΔSCF in PySCF: O 1s was, on average over 15 shifts, 0.02 eV (1%) off; Ti 2p was, in one shift, 0.29 eV (7%) too large; N 1s was, on average over 5 shifts, 0.07 eV (2%) off. The oxide's binding energies include this model's interface dipole, and are probably too high: against 18 measurements, such stacks' barriers for electrons in our DFT code's HSE06 were 0.8 eV off on average (25%) with oxidised interfaces and 1.3 eV (42%) with stoichiometric ones, mostly too low. In r²SCAN, in two stacks on Ru, a 4 × 4 mesh of k-points lowered the metal's line by 0.12 to 0.13 eV, which can be most of a metal atom's shift, and six of the oxide's by up to 0.06 eV (6% of a shift of 1 eV). In four stacks, twice the area moved eight of the oxide's lines by −0.07 to +0.12 eV. It raised most those whose hole draws part of an electron into the oxide, as happens where the barrier is low. ", "notes": ["The oxide's first layer at interface 1 is polarised the other way, which makes a head-to-head wall about 5 Å in, with an extra O atom. The Zr atoms at the head-to-head wall can trap electrons, which then count in the charge state of a defect beside them.", "No value is given where the hole and its periodic images pull an empty level of the oxide down to the Fermi level, and so draw electrons from the metal, which sudden photoemission need not do. That is so in r²SCAN, LAK and PBEsol for O186 in the clean stack and O174 in the clean stack."], "conventions": "A shift is positive where the binding energy is higher, and counts from a layer's mean line in the clean stack: O 1s from that of the orthorhombic Hf₀.₅Zr₀.₅O₂ and Ti 2p and N 1s from that of the electrode. A mean line is that of the layer's regular inner atoms, with their mean initial state and the mean screening of up to three of them. In the oxide they are those 3 to 5.5 Å from the metal, which screens them more than it would a thick film, and so unevenly that this zero is uncertain by a few tenths of an eV. A shift's initial-state part is that of the core's Kohn–Sham level in the ground state, and its final-state part is the rest, which comes from how the hole is screened. Each binding energy is calculated as a difference from the same line in a gas, and put on an absolute scale by the measured O 1s at 539.9 eV in H₂O (as given in Huang, J. Chem. Theory Comput., 20, 7990, 2024), Ti 2p₃/₂ at 465.4 eV in TiCl₄ (as given in Kahk, Faraday Discuss., 236, 364, 2022) and N 1s at 405.56 eV in NH₃ (as given in Huang, J. Chem. Theory Comput., 20, 7990, 2024). A shift uses no measured value. Bader charges are our DFT code's, in r²SCAN, without the hole. Atoms keep their numbers in the clean stack. A depth counts from the plane that divides two layers, which an interface's own atoms can lie on either side of. Added atoms follow the last. A change is an atom's binding energy with the defect, less its own in the clean stack. Places in Å count from the defect's centre, with z across the layers.", "mean_lines_of_the_clean_stack": [{"line": "Ti 2p", "layer": "electrode", "inner_atoms": 40, "of_which_a_hole_counts_in_the_mean": 1, "shift_eV": "the zero", "Ti 2p₃/₂ binding energy from the Fermi level, eV": {"r²SCAN": 455.15, "LAK": 455.02, "PBEsol": 455.59}, "standard_deviation_of_their_initial_state_shifts_in_PBEsol_eV": 0.03}, {"line": "N 1s", "layer": "electrode", "inner_atoms": 20, "of_which_a_hole_counts_in_the_mean": 1, "shift_eV": "the zero", "N 1s binding energy from the Fermi level, eV": {"r²SCAN": 396.98, "LAK": 396.9, "PBEsol": 397.24}, "standard_deviation_of_their_initial_state_shifts_in_PBEsol_eV": 0.02}, {"line": "O 1s", "layer": "orthorhombic Hf₀.₅Zr₀.₅O₂", "inner_atoms": 49, "of_which_a_hole_counts_in_the_mean": 1, "shift_eV": "the zero", "O 1s binding energy from the Fermi level, eV": {"r²SCAN": 531.78, "LAK": 531.75, "PBEsol": 531.77}, "standard_deviation_of_their_initial_state_shifts_in_PBEsol_eV": 0.37, "part of the line that is screening by the other layers, in the continuum model, eV": -0.31}], "the_same_atoms_in_the_clean_stack": [{"atom": "Ti55", "place": "2.3 Å into the electrode from the electrode's outer plane at interface 2", "bonds_angstrom": {"N34": 2.065, "N37": 2.109, "N33": 2.116, "N76": 2.148, "N75": 2.159, "N72": 2.161}, "bader_charge": 1.82, "Ti 2p shift, eV": {"r²SCAN": 0.05, "LAK": 0.06, "PBEsol": 0.04}, "parts_of_PBEsol's_shift_eV": {"initial_state": 0.01, "final_state": 0.03}, "Ti 2p₃/₂ binding energy from the Fermi level, eV": {"r²SCAN": 455.2, "LAK": 455.08, "PBEsol": 455.63}}, {"atom": "N115", "place": "1.1 Å into the electrode from the electrode's outer plane at interface 1", "bonds_angstrom": {"Ti132": 2.051, "Ti135": 2.062, "Ti136": 2.088, "Ti97": 2.101, "Ti93": 2.128, "Ti94": 2.131}, "bader_charge": -1.88, "N 1s shift, eV": {"r²SCAN": 0.59, "LAK": 0.59, "PBEsol": 0.55}, "parts_of_PBEsol's_shift_eV": {"initial_state": 0.41, "final_state": 0.14}, "N 1s binding energy from the Fermi level, eV": {"r²SCAN": 397.56, "LAK": 397.49, "PBEsol": 397.78}}], "with_the_defect": [{"place": "2.6 Å into the electrode from the electrode's outer plane at interface 1", "new_bonds_angstrom": {"Ti55–O375": 2.0, "Ti93–O375": 1.93, "Ti94–O375": 1.91, "Ti97–O375": 1.91}, "broken_bonds_angstrom": {"Ti94–N115": 2.79, "Ti97–N115": 2.79}, "atoms_with_a_hole": [{"atom": "O375", "which": "added", "place": "2.6 Å into the electrode from the electrode's outer plane at interface 1", "bonds_angstrom": {"Ti94": 1.906, "Ti97": 1.906, "Ti93": 1.926, "Ti55": 1.999}, "bader_charge": -1.19, "O 1s shift, eV": {"r²SCAN": -1.57, "LAK": -1.69, "PBEsol": -1.33}, "parts_of_PBEsol's_shift_eV": {"initial_state": -0.59, "final_state": -0.74}, "O 1s binding energy from the Fermi level, eV": {"r²SCAN": 530.21, "LAK": 530.06, "PBEsol": 530.44}}, {"atom": "Ti55", "which": "bonded to the added O", "place": "2.5 Å into the electrode from the electrode's outer plane at interface 2", "bonds_angstrom": {"O375": 1.999, "N34": 2.118, "N37": 2.183, "N33": 2.19, "N76": 2.192, "N75": 2.226, "N72": 2.229}, "bader_charge": 1.9, "Ti 2p shift, eV": {"r²SCAN": 0.41, "LAK": 0.41, "PBEsol": 0.41}, "parts_of_PBEsol's_shift_eV": {"initial_state": 0.43, "final_state": -0.02}, "Ti 2p₃/₂ binding energy from the Fermi level, eV": {"r²SCAN": 455.57, "LAK": 455.43, "PBEsol": 456.0}, "change_eV": {"r²SCAN": 0.36, "LAK": 0.35, "PBEsol": 0.37}, "parts_of_PBEsol's_change_eV": {"initial_state": 0.42, "final_state": -0.05}}, {"atom": "N115", "which": "2.2 Å from the defect's centre", "place": "0.4 Å into the electrode from the electrode's outer plane at interface 1", "bonds_angstrom": {"Ti132": 1.853, "Ti135": 1.876, "Ti136": 2.028, "Ti93": 2.434}, "bader_charge": -1.54, "N 1s shift, eV": {"r²SCAN": -0.76, "LAK": -0.82, "PBEsol": -0.74}, "parts_of_PBEsol's_shift_eV": {"initial_state": -0.62, "final_state": -0.12}, "N 1s binding energy from the Fermi level, eV": {"r²SCAN": 396.22, "LAK": 396.08, "PBEsol": 396.5}, "change_eV": {"r²SCAN": -1.35, "LAK": -1.4, "PBEsol": -1.28}, "parts_of_PBEsol's_change_eV": {"initial_state": -1.03, "final_state": -0.25}}], "near_atoms_angstrom": {"O375": [0.0, 0.0, 0.0], "Ti97": [1.6, -1.0, 0.24], "Ti94": [-0.09, 1.88, 0.29], "Ti93": [-1.6, -0.99, 0.41], "Ti55": [-0.04, -0.03, -2.0], "N115": [-0.19, -0.15, 2.2], "N76": [1.7, 0.95, -1.09], "N72": [-1.76, 0.97, -1.0], "N75": [-0.04, -2.02, -1.0], "Ti136": [1.49, 0.9, 2.63], "Ti132": [-1.67, 0.86, 2.69], "N116": [1.46, 2.6, 1.44], "N119": [2.98, -0.01, 1.46], "Ti135": [0.07, -1.94, 2.71], "N114": [1.5, -2.66, 1.44], "N112": [-1.58, 2.58, 1.56], "Ti98": [2.99, 1.73, 0.25]}, "PBEsol's initial-state changes of the near atoms' lines, with no hole, eV": {"Ti97 2p": 0.03, "Ti94 2p": -0.03, "Ti93 2p": 0.21, "Ti55 2p": 0.42, "N115 1s": -1.03, "N76 1s": -0.36, "N72 1s": -0.33, "N75 1s": -0.29, "Ti136 2p": 0.06, "Ti132 2p": -0.21, "N116 1s": 0.08, "N119 1s": 0.05, "Ti135 2p": -0.16, "N114 1s": 0.08, "N112 1s": 0.11, "Ti98 2p": 0.09}}], "agreement_of_the_functionals_on_the_changes": {"margin": 0.1, "all methods": {"on_each_atom's_sign": {"agree": 2, "disagree": 0}, "on_each_pair's_order": {"agree": 1, "disagree": 0}}, "LAK against r²SCAN": {"on_each_atom's_sign": {"agree": 2, "disagree": 0}, "on_each_pair's_order": {"agree": 1, "disagree": 0}, "mean_difference": -0.03, "mean_absolute_difference_as_percent_of_the_mean_size": 3.5, "mean_absolute_difference_in_changes_between_atoms_as_percent_of_their_mean_size": 2.3}, "PBEsol against r²SCAN": {"on_each_atom's_sign": {"agree": 2, "disagree": 0}, "on_each_pair's_order": {"agree": 1, "disagree": 0}, "mean_difference": 0.04, "mean_absolute_difference_as_percent_of_the_mean_size": 4.7, "mean_absolute_difference_in_changes_between_atoms_as_percent_of_their_mean_size": 3.5}}, "median minutes for one hole on 32 CPUs, with each functional starting from the last one's orbitals": {"PBEsol": 28.3, "r²SCAN": 24.0, "LAK": 23.8}, "run_times": ["single points of the ground state in VASP, in PBEsol, then r²SCAN, then LAK, 2 runs (374 to 375 atoms): 4,543 to 8,010 s each on 32 vCPUs (AMD EPYC).", "single points with a core hole in VASP, in PBEsol, then r²SCAN, then LAK, 10 runs (374 to 375 atoms): 2,903 to 10,112 s each on 32 vCPUs (AMD EPYC, Intel Xeon)."]}